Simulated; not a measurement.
{"material": "Ni₂Si on Ga₂AsSb(110)", "family": "semiconductors under one contact", "design": {"semiconductor": "Ga2AsSb", "face": "(110)", "contact": "Ni2Si"}, "name": "Ni₂Si on Ga₂AsSb(110)", "semiconductor": "Ga2AsSb", "semiconductor_face": "(110)", "contact": "Ni2Si", "contact_structure": "Co₂Si type", "contact_space_group": "Pnma", "spin": "none, so any magnetic order is left out", "terminating_element": null, "segregated_element": null, "method": "Periodic cells of alternating semiconductor and contact, each with two interfaces and its own orientation of the contact, which takes the strain. The learned potential PET-MAD chose each cell's endings and arrangement. Our DFT code then relaxed all but the semiconductor's middle in r²SCAN (PAW, 480 eV). A barrier joins r²SCAN's Fermi level to the bulk's HSE06 band edges through the electrostatic potential in that middle, with spin–orbit coupling in the valence edge. It and the interface energy are means of the cell's two interfaces. The interface energy is against the bulk semiconductor and the strained contact, whose strain energy is the learned potential's, at the chemical potentials given, which are in the middle of any range that is left free, and against the pure element for any added atoms. That with no reservoir has each cell at the potentials that favour it least, of those that the two crystals allow with the difference between the two mixed elements held as given. A relaxation has settled once its forces are under 0.12 eV/Å and the next step promises under 0.03 eV, or once they are under 0.35 eV/Å and two steps have gained under 0.03 eV.", "check_against_measurements": {"summary": "The calculated electron barriers were compared with 84 published values, for cleanly laid metals and a few silicides on 16 semiconductors, and their difference between two semiconductors under one contact was 0.42 eV off (root mean square), or 0.38 eV without two partly finished cases. Diamond, SiC, GaN and ZnO were then set aside, as their barriers had been 0.6 to 1.2 eV off in separate checks of changing the contact, and on the other eleven it was 0.30 eV off, against 0.58 eV for predicting none, with barriers that were 0.16 eV too low on average, and nearly 0.4 eV on ZnS, ZnTe and CdTe. The difference between two contacts on one III–V crystal was worse than predicting none, and so was that between two nitrides or other such compounds on Si or Ge. On Ge, counting a later comparison, six of the seven contacts that were calculated under 0.35 eV measure 0.49 to 0.60. The ordered alloys, InAs, GaSb, AlSb, AlP, BP, BAs, BeTe, CdSe, the polar faces of CdS, compound contacts on any of these but Si and Ge, hole barriers, interface energies and the effect of changing the face are unchecked.", "properties": {"electron barrier": {"bar": "missed, with an error in a change of 0.42 eV, against a bar of 0.40 and 1.50 for predicting no change, once two partly finished cases are counted", "least_change_taken_as_resolved": "0.45 eV"}}, "failed": {"a barrier's change between two contacts on one III–V crystal": "an error in a change of 0.22 eV, against a bar of 0.40 and 0.17 for predicting no change", "a barrier's change between two nitrides or other such compounds on Si or Ge": "an error in a change of 0.36 eV, against a bar of 0.40 and 0.26 for predicting no change"}}, "notes": ["arsenic's chemical potential is against its layers as r²SCAN relaxed them, which lie much further apart than in grey arsenic", "every interface is clean and at 0 K; the search lets the outer 3 to 4 Å of each crystal mix, which for a reactive metal can take up most or all of the contact, as that may be only 11 Å thick", "the search is short and can miss the lowest arrangement, and the barriers have no image lowering or band bending", "the k-mesh is shifted to leave out the zone's centre, so states at a band's very edge aren't sampled; a negative barrier means that the Fermi level lies in the band, and its size is rough", "VASP supplied the band edges' small steps from the k-mesh to the true extrema, and the spin–orbit shift", "the two mixed elements' chemical potentials differ as the energies of formation of GaAs and GaSb do, or as nearly as the contact allows", "Ga₂AsSb is an ordered crystal, which stands for the alloy with equal parts", "a parent compound's calculated gap is 0.2 to 0.4 eV too narrow, so this crystal's is probably narrower than the real alloy's"], "caution": "Some of these results are doubtful; see the notes after them.", "electron_barrier_eV": 0.1, "hole_barrier_eV": 0.31, "hse06_band_gap_eV": 0.41, "interface_energy_J_per_m2": 1.18, "interface_energy_with_no_reservoir_J_per_m2": 1.46, "values_are": "means over the cells", "cells_without_a_result": 0, "barrier_standard_error_eV": 0.08, "barrier_standard_error_is": "from the 0.14 eV by which such a contact's cells usually scatter", "chemical_potentials_against_the_elements_eV": {"Ga": -0.2, "As": -0.63, "Sb": -0.2, "Ni": -0.4, "Si": -0.79}, "cells": [{"contact_face": "(001)", "contact_strains_percent": [3.6, -2.2], "area_angstrom2": 74.0, "formula": "As18Ga42Ni71Sb21Si32", "electron_barrier_eV": 0.16, "hole_barrier_eV": 0.25, "interface_energy_J_per_m2": 1.01, "k_mesh": [4, 4, 1], "largest_force_eV_per_angstrom": 0.063, "relaxation_settled": true, "thickest_mixed_layer_angstrom": 0.0, "contact_atoms": 103, "contact_atoms_over_3.6_angstrom_from_the_semiconductors": 72, "structure_from_the_learned_potential": {"lattice_angstrom": [[4.176, 5.905, 0.0], [-8.351, 5.905, 0.0], [-0.661, 4.119, 42.8]], "species": ["Si", "Si", "Si", "Si", "Ni", "Ni", "Ni", "Ni", "Ni", "Ni", "Ni", "Ni", "Si", "Si", "Si", "Si", "Ni", "Ni", "Ni", "Ni", "Ni", "Ni", "Ni", "Ni", "Ga", "Sb", "Ga", "Sb", "Ga", "Ga", "Ga", "Sb", "As", "Ga", "As", "As", "Ga", "Ga", "Ga", "Ga", "Ga", "Sb", "Sb", "Sb", "As", "Ga", "As", "Ga", "As", "Ga", "Ga", "Sb", "Ga", "Sb", "Ga", "Sb", "As", "Ga", "As", "Ga", "As", "Ga", "Ga", "Sb", "Ga", "Sb", "Ga", "Sb", "As", "Ga", "As", "Ga", "As", "Ga", "Ga", "Sb", "Ga", "Sb", "Ga", "Sb", "As", "As", "As", "Ga", "Ga", "Ga", "Ga", "Ga", "Sb", "Sb", "Ga", "Sb", "As", "As", "Ga", "Ga", "Ga", "As", "Ga", "Sb", "Ga", "Sb", "Sb", "Ga", "Ga", "Ni", "Ni", "Ni", "Ni", "Ni", "Ni", "Ni", "Si", "Si", "Si", "Si", "Ni", "Ni", "Ni", "Ni", "Ni", "Ni", "Ni", "Ni", "Si", "Si", "Si", "Si", "Ni", "Ni", "Ni", "Ni", "Ni", "Ni", "Ni", "Ni", "Si", "Si", "Si", "Si", "Ni", "Ni", "Ni", "Ni", "Ni", "Ni", "Ni", "Ni", "Si", "Si", "Si", "Si", "Ni", "Ni", "Ni", "Ni", "Ni", "Ni", "Ni", "Ni", "Si", "Si", "Si", "Si", "Ni", "Ni", "Ni", "Ni", "Ni", "Ni", "Ni", "Ni", "Si", "Si", "Si", "Si", "Ni", "Ni", "Ni", "Ni", "Ni", "Ni", "Ni", "Ni"], "cartesian_positions_angstrom": [[-2.872, 3.346, -16.18], [-0.784, 6.317, -16.175], [-4.747, 9.122, -15.944], [-6.826, 6.159, -15.936], [-2.645, 7.639, -15.799], [-0.343, 1.558, -15.698], [1.738, 4.528, -15.688], [-4.73, 4.663, -15.778], [-2.318, 5.17, -14.999], [-0.239, 8.143, -14.958], [-6.244, 7.962, -14.704], [-4.135, 10.908, -14.686], [0.155, 3.418, -14.447], [2.294, 6.345, -14.387], [-4.194, 6.498, -14.425], [-2.12, 9.493, -14.372], [0.074, 5.724, -14.088], [-2.035, 2.716, -14.079], [-2.052, 7.199, -13.539], [-4.123, 8.696, -13.43], [-4.139, 4.244, -13.455], [-6.194, 5.731, -13.381], [2.09, 4.268, -13.268], [0.038, 1.297, -13.276], [-1.932, 4.862, -12.641], [0.081, 7.854, -12.37], [-4.231, 10.949, -12.142], [-6.291, 7.988, -11.93], [0.518, 5.037, -11.689], [-1.323, 2.284, -11.696], [-4.619, 5.358, -11.47], [-3.052, 7.566, -11.369], [-4.178, 10.464, -9.484], [-1.998, 3.087, -9.482], [-4.233, 4.283, -9.301], [0.069, 4.513, -9.283], [-6.216, 9.041, -9.359], [-2.209, 8.975, -9.287], [-4.19, 11.73, -7.321], [-4.203, 5.747, -7.302], [0.052, 5.886, -7.239], [-6.248, 7.37, -7.345], [2.122, 7.449, -7.347], [-2.128, 7.328, -7.28], [-4.176, 4.429, -5.22], [-2.088, 8.96, -5.22], [-4.176, 10.334, -5.22], [2.088, 3.055, -5.22], [0.0, 4.429, -5.22], [-2.088, 3.055, -5.22], [-4.176, 5.803, -3.132], [-2.088, 7.381, -3.132], [-4.176, 11.708, -3.132], [-6.264, 7.381, -3.132], [0.0, 5.803, -3.132], [2.088, 7.381, -3.132], [-4.176, 4.429, -1.044], [-2.088, 8.96, -1.044], [-4.176, 10.334, -1.044], [2.088, 3.055, -1.044], [0.0, 4.429, -1.044], [-2.088, 3.055, -1.044], [-4.176, 5.803, 1.044], [-2.088, 7.381, 1.044], [-4.176, 11.708, 1.044], [-6.264, 7.381, 1.044], [0.0, 5.803, 1.044], [2.088, 7.381, 1.044], [-4.176, 4.429, 3.132], [-2.088, 8.96, 3.132], [-4.176, 10.334, 3.132], [2.088, 3.055, 3.132], [0.0, 4.429, 3.132], [-2.088, 3.055, 3.132], [-4.176, 5.803, 5.22], [-2.088, 7.381, 5.22], [-4.176, 11.708, 5.22], [-6.264, 7.381, 5.22], [0.0, 5.803, 5.22], [2.088, 7.381, 5.22], [-4.165, 4.402, 7.263], [0.012, 4.439, 7.274], [-4.209, 10.328, 7.354], [-2.059, 3.044, 7.314], [-2.104, 8.967, 7.319], [-6.285, 8.942, 7.32], [-4.164, 5.833, 9.267], [0.046, 5.887, 9.281], [-6.312, 7.282, 9.378], [-2.078, 7.396, 9.421], [-4.246, 11.639, 9.513], [2.106, 7.465, 9.48], [0.091, 4.473, 11.275], [-4.245, 4.629, 11.381], [-6.313, 8.833, 11.457], [-2.1, 3.324, 11.509], [-2.01, 8.962, 11.537], [-4.211, 10.161, 11.658], [0.678, 5.473, 13.445], [-1.639, 1.635, 13.514], [-4.595, 5.841, 13.604], [-0.967, 7.77, 13.796], [-6.909, 7.584, 13.887], [-4.637, 10.49, 14.144], [-2.376, 4.364, 14.338], [-2.825, 6.689, 15.068], [1.506, 3.975, 15.112], [-4.661, 3.959, 15.159], [-6.782, 5.393, 15.445], [-0.585, 5.425, 15.58], [-4.764, 8.316, 15.567], [-2.636, 2.402, 15.757], [-2.652, 9.053, 15.943], [1.564, 6.075, 16.203], [-0.558, 3.221, 16.23], [-4.738, 6.1, 16.273], [-0.809, 7.74, 16.543], [-7.033, 7.742, 16.499], [-4.879, 10.684, 16.519], [-2.832, 4.768, 16.716], [-1.041, 1.305, 17.421], [-3.182, 7.305, 17.453], [-5.412, 4.277, 17.465], [0.992, 4.29, 17.518], [-7.528, 5.89, 17.73], [-5.5, 8.87, 17.757], [-1.319, 5.948, 17.843], [-3.527, 3.001, 17.878], [-1.313, 3.66, 18.485], [-5.47, 6.657, 18.447], [0.814, 6.658, 18.44], [-3.433, 9.592, 18.466], [0.786, 2.196, 19.02], [-3.41, 5.183, 19.167], [2.88, 5.18, 19.033], [-1.308, 8.106, 19.126], [0.783, 4.426, 19.754], [-3.472, 7.442, 19.703], [-1.317, 1.488, 19.709], [-5.555, 4.471, 19.714], [-5.353, 8.765, 20.063], [-1.09, 5.756, 20.097], [-7.425, 5.803, 20.053], [-3.194, 2.803, 20.109], [-0.79, 3.318, 20.979], [-5.036, 6.326, 20.941], [1.303, 6.282, 20.971], [-2.947, 9.277, 20.944], [-6.909, 7.648, 21.29], [-2.65, 4.643, 21.35], [-4.816, 10.606, 21.29], [-0.574, 7.598, 21.345], [1.439, 3.965, 21.998], [-2.726, 6.905, 21.902], [-0.65, 1.013, 21.987], [-4.81, 3.954, 21.912], [-4.812, 8.387, 22.587], [-0.647, 5.435, 22.597], [-6.904, 5.428, 22.579], [-2.732, 2.485, 22.604], [-0.644, 3.221, 23.274], [-4.739, 6.117, 23.171], [1.44, 6.178, 23.271], [-2.638, 9.06, 23.166], [-7.122, 7.802, 23.551], [-2.881, 4.802, 23.621], [-5.04, 10.759, 23.55], [-0.785, 7.75, 23.619], [0.899, 4.346, 24.51], [-3.169, 7.217, 24.417], [-1.181, 1.385, 24.508], [-5.258, 4.272, 24.42], [-5.569, 8.919, 24.77], [-1.309, 5.903, 24.871], [-7.648, 5.96, 24.759], [-3.402, 2.959, 24.877], [-1.296, 3.673, 25.553], [-5.492, 6.651, 25.34], [0.796, 6.636, 25.558], [-3.412, 9.601, 25.314], [0.772, 2.227, 26.043], [-3.378, 5.153, 26.185], [2.856, 5.172, 26.048], [-1.302, 8.107, 26.151]]}, "structure_relaxed_in_r2scan": {"lattice_angstrom": [[4.176, 5.905, 0.0], [-8.351, 5.905, 0.0], [-0.688, 4.159, 42.775]], "species": ["Si", "Si", "Si", "Si", "Ni", "Ni", "Ni", "Ni", "Ni", "Ni", "Ni", "Ni", "Si", "Si", "Si", "Si", "Ni", "Ni", "Ni", "Ni", "Ni", "Ni", "Ni", "Ni", "Ga", "Sb", "Ga", "Sb", "Ga", "Ga", "Ga", "Sb", "As", "Ga", "As", "As", "Ga", "Ga", "Ga", "Ga", "Ga", "Sb", "Sb", "Sb", "As", "Ga", "As", "Ga", "As", "Ga", "Ga", "Sb", "Ga", "Sb", "Ga", "Sb", "As", "Ga", "As", "Ga", "As", "Ga", "Ga", "Sb", "Ga", "Sb", "Ga", "Sb", "As", "Ga", "As", "Ga", "As", "Ga", "Ga", "Sb", "Ga", "Sb", "Ga", "Sb", "As", "As", "As", "Ga", "Ga", "Ga", "Ga", "Ga", "Sb", "Sb", "Ga", "Sb", "As", "As", "Ga", "Ga", "Ga", "As", "Ga", "Sb", "Ga", "Sb", "Sb", "Ga", "Ga", "Ni", "Ni", "Ni", "Ni", "Ni", "Ni", "Ni", "Si", "Si", "Si", "Si", "Ni", "Ni", "Ni", "Ni", "Ni", "Ni", "Ni", "Ni", "Si", "Si", "Si", "Si", "Ni", "Ni", "Ni", "Ni", "Ni", "Ni", "Ni", "Ni", "Si", "Si", "Si", "Si", "Ni", "Ni", "Ni", "Ni", "Ni", "Ni", "Ni", "Ni", "Si", "Si", "Si", "Si", "Ni", "Ni", "Ni", "Ni", "Ni", "Ni", "Ni", "Ni", "Si", "Si", "Si", "Si", "Ni", "Ni", "Ni", "Ni", "Ni", "Ni", "Ni", "Ni", "Si", "Si", "Si", "Si", "Ni", "Ni", "Ni", "Ni", "Ni", "Ni", "Ni", "Ni"], "cartesian_positions_angstrom": [[-2.907, 3.341, -16.204], [-0.803, 6.315, -16.186], [-4.747, 9.109, -15.95], [-6.825, 6.144, -15.959], [-2.646, 7.632, -15.756], [-0.31, 1.526, -15.694], [1.76, 4.49, -15.685], [-4.746, 4.644, -15.752], [-2.337, 5.159, -15.022], [-0.234, 8.117, -14.948], [-6.222, 7.931, -14.708], [-4.126, 10.901, -14.705], [0.18, 3.38, -14.447], [2.289, 6.328, -14.428], [-4.202, 6.478, -14.412], [-2.099, 9.466, -14.327], [0.077, 5.678, -14.119], [-2.017, 2.694, -14.137], [-2.066, 7.133, -13.491], [-4.13, 8.7, -13.437], [-4.13, 4.257, -13.432], [-6.213, 5.719, -13.33], [2.085, 4.277, -13.251], [0.014, 1.28, -13.258], [-1.87, 4.779, -12.705], [0.047, 7.879, -12.384], [-4.241, 10.94, -12.12], [-6.317, 7.993, -11.929], [0.565, 5.11, -11.68], [-1.346, 2.272, -11.708], [-4.599, 5.373, -11.455], [-3.093, 7.617, -11.354], [-4.193, 10.481, -9.462], [-2.005, 3.104, -9.502], [-4.244, 4.306, -9.276], [0.088, 4.516, -9.288], [-6.205, 9.022, -9.356], [-2.227, 8.996, -9.28], [-4.208, 11.737, -7.308], [-4.204, 5.756, -7.284], [0.057, 5.888, -7.241], [-6.256, 7.366, -7.329], [2.116, 7.47, -7.352], [-2.121, 7.335, -7.284], [-4.176, 4.429, -5.22], [-2.088, 8.96, -5.22], [-4.176, 10.334, -5.22], [2.088, 3.055, -5.22], [0.0, 4.429, -5.22], [-2.088, 3.055, -5.22], [-4.176, 5.803, -3.132], [-2.088, 7.381, -3.132], [-4.176, 11.708, -3.132], [-6.264, 7.381, -3.132], [0.0, 5.803, -3.132], [2.088, 7.381, -3.132], [-4.176, 4.429, -1.044], [-2.088, 8.96, -1.044], [-4.176, 10.334, -1.044], [2.088, 3.055, -1.044], [0.0, 4.429, -1.044], [-2.088, 3.055, -1.044], [-4.176, 5.803, 1.044], [-2.088, 7.381, 1.044], [-4.176, 11.708, 1.044], [-6.264, 7.381, 1.044], [0.0, 5.803, 1.044], [2.088, 7.381, 1.044], [-4.176, 4.429, 3.132], [-2.088, 8.96, 3.132], [-4.176, 10.334, 3.132], [2.088, 3.055, 3.132], [0.0, 4.429, 3.132], [-2.088, 3.055, 3.132], [-4.176, 5.803, 5.22], [-2.088, 7.381, 5.22], [-4.176, 11.708, 5.22], [-6.264, 7.381, 5.22], [0.0, 5.803, 5.22], [2.088, 7.381, 5.22], [-4.166, 4.404, 7.248], [0.006, 4.448, 7.271], [-4.216, 10.337, 7.354], [-2.06, 3.048, 7.318], [-2.111, 8.973, 7.318], [-6.296, 8.948, 7.321], [-4.17, 5.839, 9.235], [0.034, 5.885, 9.284], [-6.317, 7.295, 9.372], [-2.085, 7.402, 9.401], [-4.248, 11.642, 9.519], [2.1, 7.472, 9.486], [0.069, 4.487, 11.291], [-4.271, 4.621, 11.329], [-6.323, 8.841, 11.461], [-2.125, 3.32, 11.508], [-2.043, 8.962, 11.513], [-4.232, 10.179, 11.653], [0.579, 5.512, 13.484], [-1.664, 1.656, 13.558], [-4.587, 5.823, 13.558], [-1.046, 7.803, 13.727], [-6.914, 7.584, 13.892], [-4.652, 10.446, 14.161], [-2.402, 4.376, 14.451], [-2.839, 6.698, 15.039], [1.49, 3.975, 15.096], [-4.697, 3.945, 15.131], [-6.834, 5.358, 15.445], [-0.596, 5.365, 15.699], [-4.758, 8.362, 15.592], [-2.592, 2.428, 15.845], [-2.625, 9.022, 15.935], [1.546, 6.086, 16.233], [-0.474, 3.154, 16.255], [-4.792, 6.128, 16.235], [-0.782, 7.722, 16.548], [-6.967, 7.694, 16.517], [-4.913, 10.706, 16.54], [-2.92, 4.824, 16.768], [-1.008, 1.278, 17.445], [-3.215, 7.328, 17.429], [-5.44, 4.293, 17.439], [1.03, 4.275, 17.523], [-7.529, 5.873, 17.744], [-5.484, 8.874, 17.787], [-1.393, 5.996, 17.888], [-3.583, 3.04, 17.909], [-1.32, 3.665, 18.428], [-5.477, 6.652, 18.446], [0.801, 6.672, 18.409], [-3.431, 9.601, 18.473], [0.794, 2.205, 19.068], [-3.413, 5.184, 19.254], [2.881, 5.17, 19.087], [-1.32, 8.117, 19.209], [0.77, 4.439, 19.728], [-3.51, 7.465, 19.673], [-1.324, 1.49, 19.687], [-5.592, 4.501, 19.684], [-5.355, 8.764, 20.09], [-1.063, 5.732, 20.097], [-7.431, 5.814, 20.07], [-3.165, 2.781, 20.103], [-0.75, 3.284, 20.964], [-5.023, 6.318, 20.954], [1.346, 6.251, 20.969], [-2.93, 9.268, 20.951], [-6.865, 7.616, 21.316], [-2.585, 4.594, 21.358], [-4.771, 10.574, 21.313], [-0.508, 7.55, 21.348], [1.468, 3.938, 21.96], [-2.689, 6.877, 21.83], [-0.616, 0.989, 21.961], [-4.774, 3.929, 21.844], [-4.774, 8.362, 22.643], [-0.617, 5.411, 22.616], [-6.872, 5.403, 22.639], [-2.7, 2.462, 22.618], [-0.601, 3.19, 23.248], [-4.68, 6.072, 23.147], [1.48, 6.149, 23.251], [-2.575, 9.017, 23.14], [-7.104, 7.79, 23.55], [-2.844, 4.774, 23.607], [-5.027, 10.747, 23.545], [-0.744, 7.722, 23.602], [0.897, 4.347, 24.491], [-3.16, 7.213, 24.383], [-1.19, 1.392, 24.498], [-5.246, 4.261, 24.397], [-5.596, 8.938, 24.791], [-1.344, 5.93, 24.879], [-7.687, 5.989, 24.785], [-3.434, 2.98, 24.885], [-1.315, 3.692, 25.487], [-5.496, 6.648, 25.27], [0.776, 6.65, 25.494], [-3.416, 9.616, 25.239], [0.755, 2.238, 26.052], [-3.408, 5.179, 26.167], [2.848, 5.186, 26.054], [-1.332, 8.121, 26.154]]}}, {"contact_face": "(010)", "contact_strains_percent": [-2.3, -2.7], "area_angstrom2": 98.6, "formula": "As24Ga54Ni96Sb28Si48", "electron_barrier_eV": 0.06, "hole_barrier_eV": 0.35, "interface_energy_J_per_m2": 1.34, "rough_electron_barriers_at_the_semiconductors_upper_and_lower_faces_from_the_field_in_its_middle_eV": [0.14, -0.02], "k_mesh": [4, 2, 1], "largest_force_eV_per_angstrom": 0.054, "relaxation_settled": true, "thickest_mixed_layer_angstrom": 0.0, "contact_atoms": 144, "contact_atoms_over_3.6_angstrom_from_the_semiconductors": 108, "structure_from_the_learned_potential": {"lattice_angstrom": [[8.351, 0.0, 0.0], [0.0, 11.811, 0.0], [0.094, -6.206, 43.171]], "species": ["Ni", "Ni", "Ni", "Ni", "Ni", "Ni", "Si", "Ni", "Si", "Si", "Ni", "Si", "Ni", "Si", "Si", "Ni", "Ni", "Ni", "Ni", "Ni", "Ni", "Si", "Si", "Ni", "Si", "Ni", "Si", "Si", "Si", "Ni", "Ni", "Ni", "Ni", "Ni", "Ni", "Ni", "Ga", "Ga", "Ga", "Sb", "Sb", "Ga", "Ga", "Sb", "Sb", "As", "As", "Ga", "As", "Ga", "As", "Ga", "Ga", "Ga", "Ga", "Ga", "Ga", "Sb", "Sb", "Sb", "Sb", "As", "Ga", "As", "Ga", "As", "Ga", "As", "Ga", "Ga", "Sb", "Ga", "Sb", "Ga", "Sb", "Ga", "Sb", "As", "Ga", "As", "Ga", "As", "Ga", "As", "Ga", "Ga", "Sb", "Ga", "Sb", "Ga", "Sb", "Ga", "Sb", "As", "Ga", "As", "Ga", "As", "Ga", "As", "Ga", "Ga", "Sb", "Ga", "Sb", "Ga", "Sb", "Ga", "Sb", "As", "As", "As", "As", "Ga", "Ga", "Ga", "Ga", "Ga", "Ga", "Ga", "Sb", "Sb", "Ga", "Sb", "Sb", "Ga", "As", "As", "As", "Ga", "Ga", "Ga", "As", "Sb", "Ga", "Ga", "Sb", "Sb", "Ga", "Sb", "Ga", "Ga", "Ni", "Ni", "Ni", "Ni", "Ni", "Ni", "Si", "Ni", "Si", "Ni", "Si", "Ni", "Si", "Ni", "Ni", "Si", "Ni", "Si", "Ni", "Si", "Si", "Si", "Si", "Si", "Si", "Ni", "Ni", "Ni", "Ni", "Ni", "Ni", "Ni", "Ni", "Ni", "Ni", "Ni", "Ni", "Ni", "Ni", "Si", "Si", "Si", "Ni", "Ni", "Ni", "Ni", "Ni", "Ni", "Si", "Si", "Si", "Ni", "Ni", "Ni", "Si", "Si", "Si", "Si", "Si", "Si", "Ni", "Ni", "Ni", "Ni", "Ni", "Ni", "Ni", "Ni", "Ni", "Ni", "Ni", "Ni", "Ni", "Ni", "Ni", "Si", "Si", "Si", "Ni", "Ni", "Ni", "Ni", "Ni", "Ni", "Si", "Si", "Si", "Ni", "Ni", "Ni", "Si", "Si", "Si", "Si", "Si", "Si", "Ni", "Ni", "Ni", "Ni", "Ni", "Ni", "Ni", "Ni", "Ni", "Ni", "Ni", "Ni"], "cartesian_positions_angstrom": [[5.122, 7.885, -16.031], [5.515, 11.006, -16.046], [8.318, 7.104, -15.978], [2.323, 11.821, -16.005], [2.656, 3.186, -15.972], [7.971, 3.91, -15.936], [4.235, 1.333, -15.698], [6.566, 1.695, -15.743], [6.378, 5.808, -15.678], [7.043, 9.23, -15.669], [3.726, 5.588, -15.692], [3.561, 9.739, -15.664], [5.272, 3.742, -15.682], [1.461, 5.256, -15.57], [0.748, 1.883, -15.541], [1.012, 9.543, -15.615], [2.5, 7.642, -15.588], [8.103, 11.618, -15.568], [6.656, 7.499, -14.095], [3.9, 11.427, -14.068], [2.567, 1.597, -14.053], [6.238, 11.746, -14.092], [4.251, 7.327, -14.047], [8.115, 5.583, -13.96], [0.715, 7.837, -13.979], [5.32, 9.508, -13.979], [6.959, 3.518, -13.942], [1.562, 11.245, -13.943], [3.481, 3.737, -13.924], [1.063, 3.526, -13.763], [5.209, 2.123, -13.653], [5.214, 5.148, -13.597], [8.052, 10.057, -13.499], [2.62, 9.08, -13.482], [2.541, 5.803, -13.436], [7.802, 1.412, -13.392], [6.733, 6.104, -11.998], [4.091, 10.407, -11.934], [0.78, 5.2, -11.807], [6.596, 8.821, -11.866], [1.575, 1.805, -11.818], [8.18, 11.461, -11.531], [4.291, 5.715, -11.416], [5.902, 1.199, -11.436], [2.378, 7.591, -11.425], [0.037, 4.434, -9.472], [4.167, 4.347, -9.386], [6.297, 3.021, -9.542], [4.085, 10.384, -9.37], [2.069, 3.023, -9.446], [0.027, 10.448, -9.239], [6.246, 9.17, -9.233], [2.046, 9.012, -9.183], [8.34, 5.77, -7.331], [4.173, 5.746, -7.323], [4.194, 11.776, -7.274], [0.014, 11.799, -7.2], [6.251, 7.351, -7.36], [6.285, 1.535, -7.346], [2.107, 1.504, -7.324], [2.08, 7.305, -7.254], [0.0, 10.334, -5.22], [6.264, 8.96, -5.22], [0.0, 4.429, -5.22], [6.264, 3.055, -5.22], [4.176, 10.334, -5.22], [2.088, 8.96, -5.22], [4.176, 4.429, -5.22], [2.088, 3.055, -5.22], [0.0, 11.708, -3.132], [6.264, 7.381, -3.132], [0.0, 5.803, -3.132], [6.264, 1.476, -3.132], [4.176, 11.708, -3.132], [2.088, 7.381, -3.132], [4.176, 5.803, -3.132], [2.088, 1.476, -3.132], [0.0, 10.334, -1.044], [6.264, 8.96, -1.044], [0.0, 4.429, -1.044], [6.264, 3.055, -1.044], [4.176, 10.334, -1.044], [2.088, 8.96, -1.044], [4.176, 4.429, -1.044], [2.088, 3.055, -1.044], [0.0, 11.708, 1.044], [6.264, 7.381, 1.044], [0.0, 5.803, 1.044], [6.264, 1.476, 1.044], [4.176, 11.708, 1.044], [2.088, 7.381, 1.044], [4.176, 5.803, 1.044], [2.088, 1.476, 1.044], [0.0, 10.334, 3.132], [6.264, 8.96, 3.132], [0.0, 4.429, 3.132], [6.264, 3.055, 3.132], [4.176, 10.334, 3.132], [2.088, 8.96, 3.132], [4.176, 4.429, 3.132], [2.088, 3.055, 3.132], [0.0, 11.708, 5.22], [6.264, 7.381, 5.22], [0.0, 5.803, 5.22], [6.264, 1.476, 5.22], [4.176, 11.708, 5.22], [2.088, 7.381, 5.22], [4.176, 5.803, 5.22], [2.088, 1.476, 5.22], [8.335, 10.315, 7.279], [4.195, 10.318, 7.302], [4.177, 4.437, 7.299], [8.339, 4.439, 7.329], [2.088, 8.97, 7.291], [6.259, 3.065, 7.294], [2.082, 3.078, 7.298], [6.266, 8.9, 7.366], [8.328, 11.768, 9.276], [4.183, 11.753, 9.329], [4.166, 5.782, 9.394], [2.07, 7.333, 9.344], [2.086, 1.469, 9.36], [0.007, 5.752, 9.469], [6.259, 1.545, 9.411], [6.267, 7.337, 9.532], [2.017, 9.083, 11.246], [8.296, 10.402, 11.311], [4.105, 10.34, 11.35], [4.123, 4.372, 11.454], [2.136, 2.907, 11.527], [6.311, 3.14, 11.528], [6.218, 9.036, 11.555], [0.142, 4.361, 11.59], [6.094, 1.418, 13.48], [3.878, 5.688, 13.519], [8.27, 11.51, 13.556], [2.038, 7.73, 13.534], [2.13, 1.26, 13.683], [4.191, 11.176, 13.715], [6.418, 6.552, 13.81], [0.529, 5.346, 13.9], [6.319, 9.343, 14.008], [2.397, 5.958, 15.495], [7.773, 1.44, 15.556], [2.233, 9.312, 15.558], [7.724, 10.311, 15.626], [5.043, 5.299, 15.636], [5.058, 2.306, 15.642], [3.281, 3.894, 15.925], [4.906, 9.9, 15.891], [6.831, 3.636, 15.964], [3.52, 11.842, 15.986], [0.351, 8.131, 16.003], [0.788, 3.989, 15.955], [3.951, 7.603, 16.011], [6.312, 7.916, 16.014], [7.662, 5.906, 16.034], [1.215, 11.468, 16.086], [2.075, 1.941, 16.042], [6.009, 11.947, 16.126], [2.128, 7.646, 17.61], [3.194, 10.128, 17.589], [1.061, 5.622, 17.612], [0.414, 2.275, 17.629], [3.848, 1.712, 17.647], [6.604, 9.591, 17.687], [5.992, 6.208, 17.696], [4.961, 3.74, 17.715], [0.93, 9.745, 17.747], [7.744, 11.613, 17.769], [3.71, 5.819, 17.74], [6.512, 1.876, 17.791], [2.296, 3.608, 17.975], [4.688, 8.34, 17.99], [7.863, 7.548, 18.004], [7.479, 4.352, 18.01], [5.022, 11.483, 18.048], [1.942, 0.436, 18.053], [4.904, 1.736, 19.69], [7.709, 9.581, 19.699], [2.12, 5.671, 19.654], [3.698, 3.94, 19.733], [6.49, 11.822, 19.763], [0.946, 7.863, 19.719], [2.417, 1.986, 19.877], [5.203, 9.849, 19.874], [7.974, 5.908, 19.851], [5.605, 5.166, 19.686], [0.043, 1.263, 19.676], [2.826, 9.126, 19.634], [6.722, 3.122, 19.763], [1.14, 11.001, 19.762], [3.93, 7.06, 19.726], [3.426, 11.558, 19.891], [6.207, 7.608, 19.826], [0.66, 3.686, 19.838], [3.726, 1.458, 21.664], [6.511, 9.333, 21.662], [0.945, 5.409, 21.636], [0.692, 2.286, 21.652], [3.488, 10.135, 21.646], [6.275, 6.213, 21.638], [5.024, 3.403, 21.598], [7.812, 11.276, 21.602], [2.25, 7.347, 21.575], [2.475, 3.688, 21.693], [5.268, 11.546, 21.712], [8.059, 7.625, 21.675], [1.798, 0.26, 21.712], [4.597, 8.114, 21.682], [7.382, 4.183, 21.699], [4.0, 5.634, 21.589], [6.782, 1.691, 21.606], [1.23, 9.574, 21.597], [5.019, 1.594, 23.507], [7.806, 9.488, 23.509], [2.23, 5.558, 23.494], [3.769, 3.849, 23.53], [6.572, 11.704, 23.553], [1.0, 7.774, 23.531], [2.475, 1.898, 23.614], [5.266, 9.759, 23.617], [8.045, 5.836, 23.588], [5.696, 5.052, 23.493], [0.131, 1.114, 23.514], [2.918, 8.981, 23.494], [6.792, 3.015, 23.545], [1.232, 10.9, 23.557], [4.024, 6.954, 23.534], [3.49, 11.465, 23.609], [6.294, 7.538, 23.574], [0.707, 3.601, 23.609], [3.762, 1.359, 25.455], [6.609, 9.214, 25.474], [0.986, 5.329, 25.452], [0.804, 2.18, 25.472], [3.562, 10.032, 25.456], [6.367, 6.133, 25.428], [5.069, 3.303, 25.295], [7.858, 11.176, 25.361], [2.325, 7.266, 25.318], [2.561, 3.618, 25.492], [5.353, 11.452, 25.502], [8.197, 7.504, 25.516], [1.888, 0.102, 25.553], [4.688, 7.999, 25.49], [7.446, 4.078, 25.496], [4.084, 5.565, 25.346], [6.881, 1.626, 25.357], [1.289, 9.491, 25.335]]}, "structure_relaxed_in_r2scan": {"lattice_angstrom": [[8.351, 0.0, 0.0], [0.0, 11.811, 0.0], [0.104, -6.18, 43.185]], "species": ["Ni", "Ni", "Ni", "Ni", "Ni", "Ni", "Si", "Ni", "Si", "Si", "Ni", "Si", "Ni", "Si", "Si", "Ni", "Ni", "Ni", "Ni", "Ni", "Ni", "Si", "Si", "Ni", "Si", "Ni", "Si", "Si", "Si", "Ni", "Ni", "Ni", "Ni", "Ni", "Ni", "Ni", "Ga", "Ga", "Ga", "Sb", "Sb", "Ga", "Ga", "Sb", "Sb", "As", "As", "Ga", "As", "Ga", "As", "Ga", "Ga", "Ga", "Ga", "Ga", "Ga", "Sb", "Sb", "Sb", "Sb", "As", "Ga", "As", "Ga", "As", "Ga", "As", "Ga", "Ga", "Sb", "Ga", "Sb", "Ga", "Sb", "Ga", "Sb", "As", "Ga", "As", "Ga", "As", "Ga", "As", "Ga", "Ga", "Sb", "Ga", "Sb", "Ga", "Sb", "Ga", "Sb", "As", "Ga", "As", "Ga", "As", "Ga", "As", "Ga", "Ga", "Sb", "Ga", "Sb", "Ga", "Sb", "Ga", "Sb", "As", "As", "As", "As", "Ga", "Ga", "Ga", "Ga", "Ga", "Ga", "Ga", "Sb", "Sb", "Ga", "Sb", "Sb", "Ga", "As", "As", "As", "Ga", "Ga", "Ga", "As", "Sb", "Ga", "Ga", "Sb", "Sb", "Ga", "Sb", "Ga", "Ga", "Ni", "Ni", "Ni", "Ni", "Ni", "Ni", "Si", "Ni", "Si", "Ni", "Si", "Ni", "Si", "Ni", "Ni", "Si", "Ni", "Si", "Ni", "Si", "Si", "Si", "Si", "Si", "Si", "Ni", "Ni", "Ni", "Ni", "Ni", "Ni", "Ni", "Ni", "Ni", "Ni", "Ni", "Ni", "Ni", "Ni", "Si", "Si", "Si", "Ni", "Ni", "Ni", "Ni", "Ni", "Ni", "Si", "Si", "Si", "Ni", "Ni", "Ni", "Si", "Si", "Si", "Si", "Si", "Si", "Ni", "Ni", "Ni", "Ni", "Ni", "Ni", "Ni", "Ni", "Ni", "Ni", "Ni", "Ni", "Ni", "Ni", "Ni", "Si", "Si", "Si", "Ni", "Ni", "Ni", "Ni", "Ni", "Ni", "Si", "Si", "Si", "Ni", "Ni", "Ni", "Si", "Si", "Si", "Si", "Si", "Si", "Ni", "Ni", "Ni", "Ni", "Ni", "Ni", "Ni", "Ni", "Ni", "Ni", "Ni", "Ni"], "cartesian_positions_angstrom": [[5.118, 7.913, -16.073], [5.476, 10.984, -16.056], [8.283, 7.083, -16.013], [2.339, 11.806, -16.015], [2.623, 3.183, -15.994], [7.949, 3.916, -15.944], [4.212, 1.367, -15.678], [6.543, 1.675, -15.742], [6.33, 5.81, -15.683], [7.022, 9.244, -15.663], [3.697, 5.575, -15.719], [3.534, 9.746, -15.639], [5.262, 3.73, -15.699], [1.438, 5.271, -15.562], [0.72, 1.896, -15.56], [0.977, 9.524, -15.638], [2.497, 7.662, -15.653], [8.115, 11.616, -15.558], [6.636, 7.49, -14.123], [3.896, 11.452, -14.044], [2.506, 1.596, -14.062], [6.249, 11.736, -14.118], [4.244, 7.304, -14.112], [8.109, 5.582, -13.96], [0.701, 7.806, -14.035], [5.308, 9.504, -13.944], [6.944, 3.503, -13.947], [1.57, 11.192, -13.968], [3.447, 3.757, -13.962], [1.043, 3.538, -13.72], [5.193, 2.109, -13.622], [5.194, 5.125, -13.607], [8.063, 10.018, -13.491], [2.6, 8.982, -13.484], [2.525, 5.863, -13.44], [7.842, 1.397, -13.387], [6.716, 6.117, -12.032], [4.056, 10.31, -11.97], [0.776, 5.244, -11.811], [6.613, 8.801, -11.862], [1.567, 1.773, -11.806], [8.21, 11.423, -11.514], [4.329, 5.75, -11.385], [6.005, 1.242, -11.414], [2.392, 7.556, -11.364], [0.09, 4.455, -9.463], [4.182, 4.327, -9.384], [6.346, 3.055, -9.541], [4.09, 10.39, -9.393], [2.084, 3.006, -9.436], [0.034, 10.44, -9.216], [6.246, 9.171, -9.245], [2.05, 9.015, -9.167], [8.351, 5.777, -7.333], [4.181, 5.737, -7.332], [4.198, 11.775, -7.284], [0.015, 11.801, -7.191], [6.255, 7.352, -7.362], [6.289, 1.545, -7.352], [2.109, 1.495, -7.309], [2.094, 7.309, -7.241], [0.0, 10.334, -5.22], [6.264, 8.96, -5.22], [0.0, 4.429, -5.22], [6.264, 3.055, -5.22], [4.176, 10.334, -5.22], [2.088, 8.96, -5.22], [4.176, 4.429, -5.22], [2.088, 3.055, -5.22], [0.0, 11.708, -3.132], [6.264, 7.381, -3.132], [0.0, 5.803, -3.132], [6.264, 1.476, -3.132], [4.176, 11.708, -3.132], [2.088, 7.381, -3.132], [4.176, 5.803, -3.132], [2.088, 1.476, -3.132], [0.0, 10.334, -1.044], [6.264, 8.96, -1.044], [0.0, 4.429, -1.044], [6.264, 3.055, -1.044], [4.176, 10.334, -1.044], [2.088, 8.96, -1.044], [4.176, 4.429, -1.044], [2.088, 3.055, -1.044], [0.0, 11.708, 1.044], [6.264, 7.381, 1.044], [0.0, 5.803, 1.044], [6.264, 1.476, 1.044], [4.176, 11.708, 1.044], [2.088, 7.381, 1.044], [4.176, 5.803, 1.044], [2.088, 1.476, 1.044], [0.0, 10.334, 3.132], [6.264, 8.96, 3.132], [0.0, 4.429, 3.132], [6.264, 3.055, 3.132], [4.176, 10.334, 3.132], [2.088, 8.96, 3.132], [4.176, 4.429, 3.132], [2.088, 3.055, 3.132], [0.0, 11.708, 5.22], [6.264, 7.381, 5.22], [0.0, 5.803, 5.22], [6.264, 1.476, 5.22], [4.176, 11.708, 5.22], [2.088, 7.381, 5.22], [4.176, 5.803, 5.22], [2.088, 1.476, 5.22], [8.332, 10.321, 7.274], [4.202, 10.323, 7.297], [4.18, 4.446, 7.29], [8.34, 4.444, 7.318], [2.09, 8.979, 7.291], [6.26, 3.071, 7.299], [2.085, 3.095, 7.296], [6.269, 8.897, 7.376], [8.337, 11.79, 9.264], [4.18, 11.773, 9.318], [4.17, 5.79, 9.393], [2.072, 7.34, 9.334], [2.09, 1.49, 9.346], [0.014, 5.754, 9.47], [6.261, 1.563, 9.422], [6.274, 7.343, 9.544], [2.021, 9.111, 11.218], [8.301, 10.427, 11.287], [4.102, 10.366, 11.333], [4.113, 4.392, 11.453], [2.138, 2.908, 11.532], [6.307, 3.172, 11.547], [6.217, 9.076, 11.541], [0.151, 4.378, 11.592], [6.071, 1.415, 13.462], [3.873, 5.747, 13.503], [8.239, 11.522, 13.542], [2.038, 7.713, 13.454], [2.105, 1.26, 13.65], [4.181, 11.205, 13.714], [6.43, 6.521, 13.816], [0.565, 5.366, 13.9], [6.322, 9.299, 13.992], [2.35, 6.036, 15.51], [7.748, 1.453, 15.524], [2.23, 9.195, 15.551], [7.724, 10.312, 15.611], [5.025, 5.305, 15.629], [5.039, 2.332, 15.636], [3.252, 3.934, 15.949], [4.91, 9.87, 15.865], [6.807, 3.646, 16.003], [3.541, 11.819, 16.002], [0.343, 8.109, 16.061], [0.789, 3.947, 15.935], [3.966, 7.582, 16.059], [6.322, 7.895, 16.012], [7.687, 5.884, 16.029], [1.218, 11.457, 16.113], [2.1, 1.924, 16.028], [5.997, 11.951, 16.156], [2.127, 7.622, 17.658], [3.199, 10.086, 17.564], [1.091, 5.579, 17.59], [0.419, 2.216, 17.592], [3.878, 1.689, 17.633], [6.649, 9.572, 17.674], [6.009, 6.144, 17.678], [4.96, 3.728, 17.728], [0.94, 9.738, 17.75], [7.746, 11.611, 17.756], [3.722, 5.812, 17.751], [6.521, 1.872, 17.794], [2.279, 3.559, 17.989], [4.726, 8.348, 18.008], [7.846, 7.52, 18.036], [7.521, 4.326, 18.036], [5.021, 11.44, 18.074], [1.976, 0.418, 18.068], [4.899, 1.693, 19.703], [7.706, 9.535, 19.723], [2.115, 5.648, 19.658], [3.708, 3.97, 19.719], [6.507, 11.838, 19.757], [0.957, 7.88, 19.729], [2.448, 1.998, 19.893], [5.232, 9.854, 19.905], [8.003, 5.918, 19.878], [5.639, 5.154, 19.706], [0.064, 1.263, 19.682], [2.841, 9.132, 19.636], [6.685, 3.111, 19.76], [1.093, 11.001, 19.754], [3.888, 7.072, 19.722], [3.4, 11.534, 19.919], [6.173, 7.575, 19.853], [0.64, 3.668, 19.873], [3.722, 1.402, 21.672], [6.5, 9.28, 21.677], [0.94, 5.358, 21.65], [0.735, 2.276, 21.661], [3.539, 10.109, 21.655], [6.319, 6.204, 21.652], [4.991, 3.352, 21.6], [7.785, 11.225, 21.609], [2.22, 7.298, 21.596], [2.487, 3.706, 21.682], [5.275, 11.557, 21.707], [8.067, 7.645, 21.681], [1.768, 0.263, 21.696], [4.574, 8.101, 21.687], [7.353, 4.181, 21.69], [4.048, 5.641, 21.589], [6.832, 1.697, 21.617], [1.284, 9.584, 21.604], [5.019, 1.566, 23.515], [7.793, 9.469, 23.524], [2.212, 5.537, 23.52], [3.766, 3.9, 23.528], [6.583, 11.743, 23.55], [1.0, 7.818, 23.54], [2.501, 1.949, 23.601], [5.285, 9.804, 23.622], [8.064, 5.878, 23.591], [5.71, 5.054, 23.502], [0.158, 1.114, 23.525], [2.936, 8.978, 23.514], [6.744, 3.034, 23.545], [1.178, 10.908, 23.551], [3.97, 6.957, 23.535], [3.432, 11.457, 23.596], [6.238, 7.531, 23.585], [0.655, 3.593, 23.602], [3.746, 1.342, 25.452], [6.592, 9.185, 25.491], [0.972, 5.304, 25.481], [0.836, 2.183, 25.477], [3.591, 10.043, 25.461], [6.38, 6.135, 25.448], [5.042, 3.297, 25.269], [7.818, 11.159, 25.353], [2.288, 7.248, 25.323], [2.562, 3.64, 25.497], [5.351, 11.502, 25.482], [8.189, 7.523, 25.516], [1.86, 0.105, 25.538], [4.647, 8.012, 25.481], [7.421, 4.092, 25.498], [4.106, 5.586, 25.336], [6.91, 1.658, 25.337], [1.302, 9.508, 25.322]]}}, {"contact_face": "(010)", "contact_strains_percent": [3.6, 3.2], "area_angstrom2": 74.0, "formula": "As18Ga38Ni63Sb18Si27", "electron_barrier_eV": 0.09, "hole_barrier_eV": 0.32, "interface_energy_J_per_m2": 1.19, "rough_electron_barriers_at_the_semiconductors_upper_and_lower_faces_from_the_field_in_its_middle_eV": [0.29, -0.11], "k_mesh": [4, 4, 1], "largest_force_eV_per_angstrom": 0.083, "relaxation_settled": true, "thickest_mixed_layer_angstrom": 0.2, "contact_atoms": 90, "contact_atoms_over_3.6_angstrom_from_the_semiconductors": 55, "structure_from_the_learned_potential": {"lattice_angstrom": [[4.176, 5.905, 0.0], [-8.351, 5.905, 0.0], [-0.875, -1.845, 38.735]], "species": ["Ni", "Ni", "Ni", "Ni", "Ni", "Si", "Ni", "Si", "Ni", "Ni", "Si", "Si", "Ni", "Ni", "Ni", "Si", "Ni", "Ni", "Ni", "Si", "Ga", "Ni", "Ni", "Sb", "Ga", "Ga", "Ga", "Sb", "Sb", "Ga", "As", "As", "As", "Ga", "Ga", "Ga", "Ga", "Ga", "Sb", "Sb", "Sb", "As", "Ga", "As", "Ga", "As", "Ga", "Ga", "Sb", "Ga", "Sb", "Ga", "Sb", "As", "Ga", "As", "Ga", "As", "Ga", "Ga", "Sb", "Ga", "Sb", "Ga", "Sb", "As", "Ga", "As", "Ga", "As", "Ga", "Ga", "Sb", "Ga", "Sb", "Ga", "Sb", "As", "As", "As", "Ga", "Ga", "Ga", "Ga", "Ga", "Ga", "Sb", "Sb", "Sb", "As", "As", "As", "Ga", "Ni", "Ni", "Ga", "Ga", "Ga", "Ni", "Ni", "Si", "Ni", "Ni", "Ni", "Si", "Si", "Si", "Ni", "Ni", "Ni", "Ni", "Si", "Ni", "Ni", "Ni", "Ni", "Ni", "Ni", "Si", "Si", "Si", "Si", "Ni", "Ni", "Ni", "Ni", "Ni", "Ni", "Si", "Si", "Si", "Si", "Ni", "Ni", "Ni", "Ni", "Ni", "Ni", "Ni", "Ni", "Ni", "Ni", "Si", "Si", "Si", "Si", "Ni", "Ni", "Ni", "Ni", "Ni", "Ni", "Si", "Si", "Si", "Si", "Ni", "Ni", "Ni", "Ni", "Ni", "Ni", "Ni", "Ni"], "cartesian_positions_angstrom": [[2.725, 6.207, -15.372], [-0.495, 2.726, -15.3], [-4.559, 5.633, -15.266], [1.001, 8.154, -15.297], [-5.208, 9.288, -15.235], [-2.476, 4.612, -15.268], [-0.886, 6.373, -15.247], [0.759, 4.726, -15.229], [-1.465, 9.082, -15.187], [-3.207, 11.149, -15.158], [-3.489, 7.767, -15.165], [-6.826, 7.542, -15.096], [-1.007, 4.419, -13.556], [-2.71, 6.323, -13.573], [-5.126, 7.294, -13.518], [-5.788, 4.892, -13.489], [1.055, 6.227, -13.476], [-3.734, 3.93, -13.47], [1.237, 3.306, -13.45], [-0.623, 7.755, -13.436], [3.051, 4.838, -13.351], [-3.35, 9.334, -13.344], [-0.16, 1.128, -13.376], [-2.044, 2.427, -12.277], [0.319, 4.949, -11.689], [-4.124, 5.579, -11.68], [-3.568, 11.068, -11.575], [-6.614, 7.576, -11.56], [-2.451, 7.803, -11.549], [-2.11, 3.057, -9.594], [-4.181, 4.488, -9.417], [-4.2, 10.317, -9.306], [-0.009, 4.434, -9.314], [-6.296, 8.956, -9.316], [-2.073, 9.034, -9.243], [-4.17, 5.793, -7.298], [-4.209, 11.736, -7.275], [0.041, 5.839, -7.264], [2.09, 7.443, -7.408], [-2.075, 7.348, -7.278], [-6.263, 7.345, -7.282], [-4.176, 4.429, -5.22], [-2.088, 8.96, -5.22], [-4.176, 10.334, -5.22], [2.088, 3.055, -5.22], [0.0, 4.429, -5.22], [-2.088, 3.055, -5.22], [-4.176, 5.803, -3.132], [-2.088, 7.381, -3.132], [-4.176, 11.708, -3.132], [-6.264, 7.381, -3.132], [0.0, 5.803, -3.132], [2.088, 7.381, -3.132], [-4.176, 4.429, -1.044], [-2.088, 8.96, -1.044], [-4.176, 10.334, -1.044], [2.088, 3.055, -1.044], [0.0, 4.429, -1.044], [-2.088, 3.055, -1.044], [-4.176, 5.803, 1.044], [-2.088, 7.381, 1.044], [-4.176, 11.708, 1.044], [-6.264, 7.381, 1.044], [0.0, 5.803, 1.044], [2.088, 7.381, 1.044], [-4.176, 4.429, 3.132], [-2.088, 8.96, 3.132], [-4.176, 10.334, 3.132], [2.088, 3.055, 3.132], [0.0, 4.429, 3.132], [-2.088, 3.055, 3.132], [-4.176, 5.803, 5.22], [-2.088, 7.381, 5.22], [-4.176, 11.708, 5.22], [-6.264, 7.381, 5.22], [0.0, 5.803, 5.22], [2.088, 7.381, 5.22], [-4.178, 4.392, 7.205], [-4.208, 10.301, 7.236], [0.024, 4.372, 7.246], [-2.109, 8.991, 7.282], [-2.079, 3.024, 7.395], [-6.264, 8.854, 7.482], [-4.214, 5.869, 9.13], [-4.225, 11.822, 9.139], [0.074, 5.935, 9.111], [-2.093, 7.41, 9.344], [2.097, 7.51, 9.669], [-6.269, 7.345, 9.82], [-4.094, 4.414, 11.147], [-4.933, 10.503, 11.156], [-0.224, 4.746, 11.287], [-1.976, 8.885, 11.56], [2.653, 6.641, 12.53], [-6.043, 7.59, 12.523], [0.945, 8.401, 12.548], [-0.19, 2.673, 12.567], [-7.515, 5.766, 12.651], [-2.127, 4.694, 12.716], [1.74, 4.322, 12.698], [-4.384, 6.002, 12.876], [-4.038, 9.181, 12.805], [-2.42, 7.227, 13.148], [-0.03, 6.276, 12.95], [-2.535, 9.121, 14.498], [1.617, 6.058, 14.499], [-6.0, 8.929, 14.478], [-1.922, 2.548, 14.546], [-6.08, 5.538, 14.557], [0.105, 4.201, 14.57], [-4.701, 10.904, 14.559], [-1.518, 5.839, 14.636], [-0.472, 8.046, 14.586], [0.479, 1.505, 14.551], [-3.639, 4.667, 14.695], [-4.313, 7.441, 14.635], [-4.046, 9.26, 16.359], [0.163, 6.295, 16.348], [-7.586, 5.725, 16.32], [-3.382, 2.818, 16.323], [-4.495, 5.94, 16.36], [-0.123, 2.817, 16.352], [-6.125, 7.579, 16.375], [-1.738, 4.458, 16.393], [-2.364, 7.226, 16.308], [1.883, 4.326, 16.375], [-1.332, 9.723, 16.328], [2.832, 6.734, 16.337], [-2.597, 9.03, 18.122], [1.617, 6.047, 18.149], [-5.817, 8.936, 18.173], [-1.581, 5.977, 18.11], [-6.12, 5.513, 18.129], [-1.949, 2.526, 18.15], [-4.633, 10.946, 18.149], [-0.496, 8.044, 18.11], [0.502, 1.566, 18.181], [-3.644, 4.59, 18.083], [-4.16, 7.295, 18.146], [0.072, 4.294, 18.149], [-4.053, 9.236, 19.939], [0.135, 6.344, 19.903], [-7.542, 5.705, 19.951], [-3.43, 2.854, 19.907], [-4.351, 5.839, 19.922], [-0.208, 2.896, 19.925], [-6.007, 7.475, 19.941], [-1.849, 4.57, 19.903], [-2.327, 7.264, 19.914], [1.853, 4.305, 19.966], [-1.365, 9.733, 19.942], [2.884, 6.728, 19.93], [-2.624, 9.036, 21.757], [1.586, 6.076, 21.687], [-5.769, 8.877, 21.736], [-1.598, 5.987, 21.715], [-6.137, 5.513, 21.776], [-1.932, 2.579, 21.653], [-4.638, 10.946, 21.733], [-0.498, 8.044, 21.693], [0.516, 1.593, 21.688], [-3.633, 4.595, 21.736], [-4.126, 7.252, 21.732], [0.016, 4.325, 21.687]]}, "structure_relaxed_in_r2scan": {"lattice_angstrom": [[4.176, 5.905, 0.0], [-8.351, 5.905, 0.0], [-0.887, -1.864, 38.743]], "species": ["Ni", "Ni", "Ni", "Ni", "Ni", "Si", "Ni", "Si", "Ni", "Ni", "Si", "Si", "Ni", "Ni", "Ni", "Si", "Ni", "Ni", "Ni", "Si", "Ga", "Ni", "Ni", "Sb", "Ga", "Ga", "Ga", "Sb", "Sb", "Ga", "As", "As", "As", "Ga", "Ga", "Ga", "Ga", "Ga", "Sb", "Sb", "Sb", "As", "Ga", "As", "Ga", "As", "Ga", "Ga", "Sb", "Ga", "Sb", "Ga", "Sb", "As", "Ga", "As", "Ga", "As", "Ga", "Ga", "Sb", "Ga", "Sb", "Ga", "Sb", "As", "Ga", "As", "Ga", "As", "Ga", "Ga", "Sb", "Ga", "Sb", "Ga", "Sb", "As", "As", "As", "Ga", "Ga", "Ga", "Ga", "Ga", "Ga", "Sb", "Sb", "Sb", "As", "As", "As", "Ga", "Ni", "Ni", "Ga", "Ga", "Ga", "Ni", "Ni", "Si", "Ni", "Ni", "Ni", "Si", "Si", "Si", "Ni", "Ni", "Ni", "Ni", "Si", "Ni", "Ni", "Ni", "Ni", "Ni", "Ni", "Si", "Si", "Si", "Si", "Ni", "Ni", "Ni", "Ni", "Ni", "Ni", "Si", "Si", "Si", "Si", "Ni", "Ni", "Ni", "Ni", "Ni", "Ni", "Ni", "Ni", "Ni", "Ni", "Si", "Si", "Si", "Si", "Ni", "Ni", "Ni", "Ni", "Ni", "Ni", "Si", "Si", "Si", "Si", "Ni", "Ni", "Ni", "Ni", "Ni", "Ni", "Ni", "Ni"], "cartesian_positions_angstrom": [[2.72, 6.168, -15.369], [-0.522, 2.73, -15.288], [-4.544, 5.633, -15.286], [1.038, 8.189, -15.297], [-5.2, 9.342, -15.254], [-2.463, 4.654, -15.251], [-0.848, 6.41, -15.231], [0.723, 4.718, -15.199], [-1.471, 9.039, -15.165], [-3.129, 11.186, -15.181], [-3.538, 7.792, -15.155], [-6.844, 7.617, -15.105], [-1.02, 4.413, -13.54], [-2.706, 6.372, -13.605], [-5.182, 7.288, -13.551], [-5.75, 4.901, -13.489], [1.061, 6.248, -13.464], [-3.716, 3.95, -13.46], [1.235, 3.314, -13.422], [-0.595, 7.774, -13.37], [3.058, 4.841, -13.348], [-3.328, 9.359, -13.336], [-0.145, 1.127, -13.376], [-2.044, 2.4, -12.284], [0.336, 4.962, -11.69], [-4.084, 5.582, -11.682], [-3.588, 11.041, -11.55], [-6.627, 7.507, -11.54], [-2.466, 7.797, -11.531], [-2.118, 3.037, -9.61], [-4.186, 4.486, -9.419], [-4.218, 10.298, -9.279], [-0.007, 4.415, -9.32], [-6.303, 8.92, -9.313], [-2.084, 9.036, -9.232], [-4.166, 5.783, -7.299], [-4.212, 11.729, -7.266], [0.043, 5.826, -7.269], [2.088, 7.439, -7.406], [-2.071, 7.344, -7.276], [-6.262, 7.333, -7.27], [-4.176, 4.429, -5.22], [-2.088, 8.96, -5.22], [-4.176, 10.334, -5.22], [2.088, 3.055, -5.22], [0.0, 4.429, -5.22], [-2.088, 3.055, -5.22], [-4.176, 5.803, -3.132], [-2.088, 7.381, -3.132], [-4.176, 11.708, -3.132], [-6.264, 7.381, -3.132], [0.0, 5.803, -3.132], [2.088, 7.381, -3.132], [-4.176, 4.429, -1.044], [-2.088, 8.96, -1.044], [-4.176, 10.334, -1.044], [2.088, 3.055, -1.044], [0.0, 4.429, -1.044], [-2.088, 3.055, -1.044], [-4.176, 5.803, 1.044], [-2.088, 7.381, 1.044], [-4.176, 11.708, 1.044], [-6.264, 7.381, 1.044], [0.0, 5.803, 1.044], [2.088, 7.381, 1.044], [-4.176, 4.429, 3.132], [-2.088, 8.96, 3.132], [-4.176, 10.334, 3.132], [2.088, 3.055, 3.132], [0.0, 4.429, 3.132], [-2.088, 3.055, 3.132], [-4.176, 5.803, 5.22], [-2.088, 7.381, 5.22], [-4.176, 11.708, 5.22], [-6.264, 7.381, 5.22], [0.0, 5.803, 5.22], [2.088, 7.381, 5.22], [-4.174, 4.387, 7.195], [-4.205, 10.305, 7.226], [0.021, 4.37, 7.239], [-2.111, 8.996, 7.27], [-2.083, 3.019, 7.408], [-6.263, 8.852, 7.489], [-4.209, 5.861, 9.117], [-4.187, 11.836, 9.129], [0.078, 5.923, 9.114], [-2.088, 7.396, 9.313], [2.107, 7.487, 9.668], [-6.236, 7.357, 9.829], [-4.155, 4.392, 11.117], [-4.908, 10.521, 11.138], [-0.227, 4.74, 11.286], [-2.052, 8.87, 11.51], [2.561, 6.686, 12.425], [-6.029, 7.603, 12.518], [0.869, 8.441, 12.583], [-0.221, 2.685, 12.574], [-7.59, 5.854, 12.66], [-2.153, 4.716, 12.7], [1.753, 4.312, 12.69], [-4.403, 5.971, 12.859], [-4.043, 9.245, 12.842], [-2.443, 7.219, 13.118], [-0.031, 6.265, 12.952], [-2.539, 9.057, 14.518], [1.651, 6.048, 14.462], [-5.94, 8.947, 14.468], [-1.946, 2.521, 14.541], [-6.128, 5.464, 14.519], [0.118, 4.21, 14.572], [-4.675, 10.937, 14.6], [-1.526, 5.837, 14.612], [-0.478, 8.034, 14.595], [0.526, 1.588, 14.565], [-3.647, 4.681, 14.699], [-4.315, 7.407, 14.626], [-4.006, 9.28, 16.381], [0.202, 6.316, 16.332], [-7.578, 5.79, 16.324], [-3.396, 2.859, 16.313], [-4.549, 5.923, 16.348], [-0.176, 2.832, 16.348], [-6.098, 7.611, 16.379], [-1.745, 4.482, 16.384], [-2.381, 7.167, 16.323], [1.886, 4.29, 16.387], [-1.348, 9.702, 16.345], [2.83, 6.733, 16.324], [-2.57, 8.956, 18.125], [1.63, 6.013, 18.134], [-5.736, 8.941, 18.17], [-1.517, 5.968, 18.107], [-6.152, 5.478, 18.143], [-1.984, 2.5, 18.146], [-4.611, 10.985, 18.149], [-0.46, 8.044, 18.112], [0.528, 1.63, 18.188], [-3.617, 4.639, 18.094], [-4.162, 7.262, 18.152], [0.07, 4.273, 18.145], [-3.998, 9.283, 19.943], [0.189, 6.372, 19.91], [-7.566, 5.785, 19.959], [-3.435, 2.911, 19.911], [-4.415, 5.83, 19.935], [-0.267, 2.905, 19.929], [-5.987, 7.504, 19.942], [-1.835, 4.6, 19.914], [-2.334, 7.202, 19.918], [1.843, 4.258, 19.956], [-1.379, 9.703, 19.941], [2.855, 6.726, 19.938], [-2.585, 8.96, 21.758], [1.601, 6.014, 21.705], [-5.7, 8.888, 21.737], [-1.536, 5.984, 21.738], [-6.18, 5.473, 21.782], [-1.975, 2.552, 21.662], [-4.625, 10.963, 21.742], [-0.464, 8.053, 21.697], [0.533, 1.659, 21.685], [-3.604, 4.646, 21.747], [-4.125, 7.227, 21.737], [0.019, 4.289, 21.705]]}}], "notes_on_the_results": {"notes": ["at electron barriers under 0.19 eV the Fermi level is inside r²SCAN's own conduction band, whose electrons may hold the barrier up", "the search could add or remove atoms at the chemical potentials given, as if from a reservoir, and the interface energy includes what that gained; had the two crystals been their only source, with pure elements left over or the alloy's proportions shifted, the same cells would give 1.46 J/m², or less if those elements reacted in turn"]}, "run_times": ["structure search with the learned potential PET-MAD, 3 runs (164 to 250 atoms): 780 to 1,725 s each on 16 vCPUs (AMD EPYC, Intel Xeon).", "r²SCAN relaxation in our DFT code, 2 runs (164 to 184 atoms): 229 to 278 s each on 16 vCPUs (AMD EPYC, Intel Xeon).", "r²SCAN single point in our DFT code (184 atoms): 1,630 s on 60 vCPUs (Intel Xeon).", "r²SCAN relaxation in our DFT code (250 atoms): 362 s on 60 vCPUs (AMD EPYC).", "r²SCAN single point in our DFT code, 2 runs (164 to 250 atoms): 164 to 407 s each on 60 vCPUs (AMD EPYC, Intel Xeon)."]}